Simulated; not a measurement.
{"material": "amorphous SiO₂/largely crystalline HfO₂ with an oxide layer of 75% Sm and 25% Al", "family": "dipole layers between amorphous silica and largely crystalline hafnia", "design": {"dopant": "Sm", "codopant": "Al", "share": 25}, "added_cations_1e14_per_cm2": {"Al": 1.81, "Sm": 5.44}, "method": "Learned potentials made this structure. NEP89 quenched the two films, and PET-MAD relaxed them, and then, with every mass set to 25 u, melted the middle of the stack at 5000 K, held it at 3200 K for 4.5 ps, cooled it to 1400 K in 9 ps and then to 100 K, and relaxed it. r²SCAN in our DFT code at 500 eV (PAW, Γ point, dipole correction) then relaxed it for up to 12 steps, towards 0.12 eV/Å. Atoms tagged 0 stayed where the potentials put them, and those tagged 2 moved as one body. The undoped stacks' and crystalline oxides' values were calculated beforehand in our DFT code, with the same PAW files. A threshold shift is the vacuum step of a blank, which is the same stack with a layer of HfO₂, less this stack's. The learned potential is poor for open 4f shells, so it melted Y in place of Sm, and only the DFT relaxation tells the two apart. There Sm is trivalent, with its 4f electrons held in the core, so their levels are left out of the gap.", "check_against_measurements": "This method missed its check: for six elements, differences between mean shifts were 0.32 V off, where 0.25 was allowed and predicting no change gives 0.44. That supports a large change's direction, and not its size. The other quantities are unchecked. Measured with Al alone, in other stacks: +40 mV for each 10¹⁴/cm² (Suarez-Segovia et al., IEEE Electron Device Letters), and +0.12 V for 0.56 nm of its oxide (Zheng et al., IEEE Transactions on Electron Devices, 2022). No measured shift was compared for Sm.", "limits": "There is no silicon channel, gate metal or fixed charge, and the layer was put at the interface by hand. The potentials have no explicit long-range electrostatics. PET-MAD's energies favour large dipoles more than r²SCAN's do, so it probably exaggerates differences between layers. The slab's free faces can set its gap. The melt's height is fixed by an assumed volume for each oxide, which the added thickness mostly repeats.", "note": "This is one small glass. Its step scatters from glass to glass by 0.6 to 1.2 V, depending on the layer, so only the mean of many is a prediction. A state's shares are as our DFT code divides it among the atoms, and another division would give other shares.", "caution": "Some of these results are doubtful; see the notes after them.", "zero_of_the_shifts": "The blank only adds HfO₂ to HfO₂, which should shift nothing, yet its vacuum step lies 0.26 ± 0.05 V from that of the stack with no layer, for an unknown cause. So the zero of these shifts is unsure by about that much, and those from the blank were mostly more negative than the measured ones.", "threshold_shift_of_all_cells_V": {"mean": -0.41, "standard_error": 0.08, "cells": 128, "mean_from_the_stack_with_no_layer": -0.145}, "r2SCAN": {"vacuum_step_hafnia_less_silica_eV": -0.271, "slab_gap_eV": 3.991, "highest_filled_state_shares": {"O": 0.95, "Si": 0.0, "Hf": 0.05, "Sm": 0.0, "Al": 0.0}, "lowest_empty_state_shares": {"O": 0.44, "Si": 0.02, "Hf": 0.51, "Sm": 0.02, "Al": 0.0}, "threshold_shift_V": -1.354, "largest_force_left_eV_per_angstrom": 0.114, "dopants": {"Al": {"effective_coordination_number": 3.97, "oxygen_bond_angstrom": 1.763, "share_of_its_oxygens_on_Si": 0.38, "share_of_its_oxygens_on_Hf": 0.62}, "Sm": {"effective_coordination_number": 5.23, "oxygen_bond_angstrom": 2.328, "share_of_its_oxygens_on_Si": 0.38, "share_of_its_oxygens_on_Hf": 0.62}}, "Si_O_Si_bridges": 43, "oxygens_on_one_Si": 10, "O_O_bonds": 0}, "structure_from_the_learned_potentials": {"cell_angstrom": [10.5, 10.5, 29.0], "elements": "O Si O O O O O O O O O O O Si Si Si O O Si Si O O O O Si Si O Si Si O Si O Si O O O O Si O Si Si O O O Si O O O O O Si O O O O O O O Si O Si O Si O O Si Si Si Si O O O O Hf O O O Hf O O O Hf O O Hf O O Hf Hf O O Hf O O O O Hf O O O O Hf Hf O Hf O Hf Hf O Hf O O O Hf O O Hf O O Hf O O O Hf Hf O Hf O O O O Hf Hf O O Hf O O O O O Hf O O O Sm Al O O O O O Al O Sm O O Sm Sm Sm O O Sm O", "tags": "10011000111011110011001000001110011011000111110101101001111000011100110012112122211122112221111112212122222121121222112122112111221221122111222111111111111111111111", "positions_angstrom": [[5.738, 9.305, 13.117], [8.002, 7.991, 5.985], [7.133, 3.147, 7.356], [7.842, 6.616, 9.449], [0.633, 4.411, 9.505], [8.863, 3.274, 5.448], [6.727, 7.056, 5.598], [1.797, 2.548, 8.435], [8.747, 8.28, 12.439], [2.926, 7.594, 12.601], [1.656, 6.535, 10.576], [3.029, 1.208, 6.521], [9.595, 0.115, 11.855], [5.373, 10.428, 12.029], [8.454, 3.372, 13.406], [2.13, 7.936, 11.22], [7.755, 9.486, 5.323], [6.931, 1.698, 5.099], [4.582, 4.529, 11.192], [2.764, 1.194, 13.236], [6.109, 5.636, 7.731], [7.339, 0.576, 7.46], [7.851, 3.452, 11.865], [2.779, 5.827, 8.337], [5.842, 5.8, 6.144], [6.678, 1.872, 8.226], [9.803, 2.257, 7.904], [6.895, 0.259, 5.901], [4.49, 9.016, 9.473], [10.397, 6.811, 14.98], [0.219, 5.334, 14.385], [10.271, 7.116, 8.116], [10.006, 3.238, 6.585], [0.503, 2.03, 16.003], [4.253, 5.069, 12.719], [5.298, 10.439, 5.903], [5.638, 5.421, 10.36], [6.745, 2.421, 11.29], [10.113, 4.796, 7.031], [2.876, 5.554, 6.737], [8.895, 7.682, 8.775], [7.08, 2.072, 9.758], [5.272, 3.092, 11.454], [5.354, 9.946, 10.482], [9.716, 9.017, 11.439], [9.665, 2.291, 13.182], [8.03, 8.326, 7.57], [3.152, 4.39, 10.463], [1.516, 6.285, 6.152], [2.357, 0.026, 14.289], [10.419, 1.512, 11.96], [4.183, 9.732, 8.069], [6.634, 1.011, 12.135], [0.881, 2.665, 5.936], [4.234, 6.1, 6.013], [9.356, 8.77, 9.874], [0.822, 8.761, 11.663], [3.066, 8.717, 10.179], [2.016, 5.257, 9.667], [3.01, 3.944, 6.544], [10.464, 6.344, 6.692], [6.355, 4.455, 5.329], [4.367, 0.51, 7.106], [9.215, 4.728, 14.005], [10.336, 2.145, 10.471], [6.255, 6.353, 9.176], [2.219, 2.569, 6.855], [7.271, 3.165, 5.743], [0.345, 2.828, 9.12], [5.364, 7.696, 9.191], [9.401, 7.14, 5.686], [5.075, 1.674, 8.009], [3.072, 6.381, 14.879], [9.214, 10.026, 23.473], [3.045, 9.879, 18.978], [1.454, 4.899, 18.251], [5.714, 8.563, 22.08], [9.039, 0.682, 19.79], [2.214, 0.786, 21.893], [2.215, 3.311, 22.081], [7.465, 0.82, 23.849], [2.481, 1.22, 16.093], [2.306, 2.148, 17.983], [5.73, 7.402, 18.253], [7.463, 7.444, 22.369], [3.962, 6.07, 23.841], [7.737, 2.146, 20.135], [0.154, 3.51, 17.397], [2.215, 10.028, 23.474], [3.965, 8.878, 23.901], [9.212, 0.78, 21.89], [4.18, 8.718, 17.881], [8.679, 7.011, 17.929], [7.208, 8.143, 15.267], [7.726, 9.713, 20.13], [3.891, 4.902, 19.518], [7.872, 3.33, 18.462], [3.964, 0.82, 23.844], [2.214, 8.561, 22.082], [2.811, 7.066, 17.853], [5.715, 6.037, 21.888], [2.336, 6.18, 19.701], [3.964, 2.195, 22.374], [9.214, 3.306, 22.085], [5.714, 4.78, 23.47], [7.461, 3.63, 23.899], [3.963, 7.447, 22.371], [9.745, 0.411, 16.433], [7.463, 8.878, 23.896], [2.609, 5.481, 16.606], [0.505, 7.07, 20.157], [0.466, 3.627, 23.899], [6.412, 4.566, 18.938], [5.715, 10.029, 23.473], [9.216, 8.557, 22.081], [0.462, 6.068, 23.849], [7.491, 8.656, 18.543], [6.102, 5.692, 15.058], [9.218, 6.03, 21.888], [2.32, 1.004, 19.728], [2.208, 6.035, 21.891], [3.965, 3.63, 23.899], [9.139, 9.859, 18.056], [9.277, 6.201, 19.696], [0.464, 7.441, 22.375], [4.486, 1.191, 16.375], [5.549, 6.122, 19.798], [3.911, 7.377, 20.244], [0.465, 8.877, 23.901], [7.464, 6.071, 23.841], [3.873, 8.739, 15.965], [2.214, 4.779, 23.472], [7.463, 2.193, 22.375], [0.422, 1.502, 20.212], [3.884, 2.059, 20.233], [0.465, 2.192, 22.373], [5.714, 3.312, 22.079], [9.953, 9.735, 14.835], [5.996, 9.851, 17.744], [8.88, 4.246, 16.83], [5.717, 0.786, 21.892], [9.214, 4.778, 23.473], [0.462, 0.818, 23.845], [1.301, 10.147, 16.67], [7.458, 7.061, 20.212], [1.368, 8.72, 15.012], [6.204, 0.774, 16.705], [3.153, 2.4, 14.258], [7.181, 3.051, 14.309], [1.214, 5.226, 13.14], [9.402, 1.91, 18.027], [0.951, 4.594, 15.699], [2.777, 5.943, 13.201], [7.727, 0.521, 15.791], [7.947, 9.679, 13.913], [6.454, 2.293, 17.547], [4.017, 4.169, 16.542], [5.188, 7.672, 14.594], [4.535, 3.056, 18.409], [8.148, 6.245, 15.791], [3.986, 0.693, 12.31], [9.551, 4.332, 19.297], [5.184, 3.802, 14.642], [1.492, 1.451, 12.276]]}, "structure_after_r2SCAN": {"cell_angstrom": [10.5, 10.5, 29.0], "elements": "O Si O O O O O O O O O O O Si Si Si O O Si Si O O O O Si Si O Si Si O Si O Si O O O O Si O Si Si O O O Si O O O O O Si O O O O O O O Si O Si O Si O O Si Si Si Si O O O O Hf O O O Hf O O O Hf O O Hf O O Hf Hf O O Hf O O O O Hf O O O O Hf Hf O Hf O Hf Hf O Hf O O O Hf O O Hf O O Hf O O O Hf Hf O Hf O O O O Hf Hf O O Hf O O O O O Hf O O O Sm Al O O O O O Al O Sm O O Sm Sm Sm O O Sm O", "tags": "10011000111011110011001000001110011011000111110101101001111000011100110012112122211122112221111112212122222121121222112122112111221221122111222111111111111111111111", "positions_angstrom": [[5.859, 9.176, 12.944], [8.002, 7.991, 5.985], [7.133, 3.147, 7.356], [7.897, 6.567, 9.432], [0.678, 4.384, 9.545], [8.863, 3.274, 5.448], [6.727, 7.056, 5.598], [1.797, 2.548, 8.435], [8.967, 8.1, 12.394], [2.818, 7.605, 12.722], [1.872, 6.397, 10.688], [3.029, 1.208, 6.521], [9.654, 0.02, 11.844], [5.49, 10.372, 11.955], [8.601, 3.19, 13.427], [2.228, 7.884, 11.224], [7.755, 9.486, 5.323], [6.931, 1.698, 5.099], [4.644, 4.51, 11.182], [2.847, 1.037, 13.201], [6.109, 5.636, 7.731], [7.339, 0.576, 7.46], [8.007, 3.358, 11.887], [2.779, 5.827, 8.337], [5.842, 5.8, 6.144], [6.678, 1.872, 8.226], [9.803, 2.257, 7.904], [6.895, 0.259, 5.901], [4.601, 9.01, 9.445], [10.488, 6.605, 15.01], [0.315, 5.138, 14.418], [10.271, 7.116, 8.116], [10.006, 3.238, 6.585], [0.736, 1.836, 16.024], [4.258, 5.147, 12.636], [5.298, 10.439, 5.903], [5.691, 5.408, 10.345], [6.84, 2.403, 11.316], [10.113, 4.796, 7.031], [2.876, 5.554, 6.737], [8.895, 7.682, 8.775], [7.075, 2.125, 9.749], [5.4, 3.13, 11.594], [5.476, 9.997, 10.374], [9.799, 8.945, 11.366], [9.84, 2.159, 13.18], [8.03, 8.326, 7.57], [3.278, 4.233, 10.356], [1.516, 6.285, 6.152], [2.513, -0.141, 14.252], [10.526, 1.386, 11.931], [4.183, 9.732, 8.069], [6.727, 0.968, 12.094], [0.881, 2.665, 5.936], [4.234, 6.1, 6.013], [9.296, 8.816, 9.826], [0.914, 8.765, 11.368], [3.27, 8.601, 10.25], [2.11, 5.162, 9.678], [3.01, 3.944, 6.544], [10.464, 6.344, 6.692], [6.355, 4.455, 5.329], [4.367, 0.51, 7.106], [9.312, 4.539, 14.054], [10.403, 2.062, 10.461], [6.31, 6.335, 9.169], [2.219, 2.569, 6.855], [7.271, 3.165, 5.743], [0.353, 2.808, 9.131], [5.488, 7.714, 9.136], [9.401, 7.14, 5.686], [5.075, 1.674, 8.009], [3.052, 6.261, 14.87], [9.469, 9.773, 23.498], [3.309, 9.639, 18.961], [1.695, 4.654, 18.269], [5.969, 8.31, 22.104], [9.285, 0.459, 19.818], [2.469, 0.532, 21.918], [2.47, 3.058, 22.106], [7.72, 0.567, 23.873], [2.677, 1.02, 16.085], [2.581, 1.857, 17.99], [5.986, 7.167, 18.246], [7.718, 7.191, 22.394], [4.218, 5.817, 23.865], [7.994, 1.924, 20.185], [0.338, 3.311, 17.42], [2.47, 9.775, 23.499], [4.22, 8.625, 23.925], [9.467, 0.527, 21.915], [4.422, 8.468, 17.873], [8.923, 6.839, 17.974], [7.287, 7.981, 15.201], [7.943, 9.507, 20.157], [4.147, 4.69, 19.622], [8.087, 3.099, 18.519], [4.22, 0.567, 23.869], [2.47, 8.308, 22.107], [3.043, 6.832, 17.863], [5.97, 5.784, 21.912], [2.592, 5.951, 19.729], [4.219, 1.942, 22.398], [9.469, 3.053, 22.109], [5.969, 4.526, 23.494], [7.716, 3.377, 23.924], [4.218, 7.193, 22.396], [9.978, 0.209, 16.461], [7.718, 8.625, 23.921], [2.743, 5.296, 16.596], [0.759, 6.844, 20.183], [0.72, 3.374, 23.924], [6.661, 4.401, 18.89], [5.97, 9.776, 23.498], [9.471, 8.304, 22.106], [0.716, 5.815, 23.874], [7.711, 8.471, 18.571], [6.181, 5.44, 14.98], [9.473, 5.777, 21.913], [2.564, 0.736, 19.752], [2.464, 5.781, 21.915], [4.22, 3.376, 23.924], [9.37, 9.642, 18.079], [9.519, 6.006, 19.725], [0.719, 7.188, 22.399], [4.777, 1.118, 16.155], [5.808, 5.918, 19.828], [4.161, 7.16, 20.248], [0.72, 8.624, 23.926], [7.719, 5.818, 23.865], [4.047, 8.559, 15.966], [2.469, 4.525, 23.497], [7.718, 1.94, 22.399], [0.674, 1.257, 20.227], [4.097, 1.8, 20.274], [0.72, 1.939, 22.398], [5.969, 3.059, 22.104], [10.148, 9.564, 14.848], [6.192, 9.645, 17.72], [9.053, 3.988, 16.861], [5.972, 0.533, 21.917], [9.469, 4.524, 23.498], [0.717, 0.565, 23.87], [1.52, 9.968, 16.701], [7.697, 6.855, 20.243], [1.605, 8.443, 15.036], [6.414, 0.574, 16.687], [3.173, 2.266, 14.204], [7.367, 2.744, 14.313], [1.259, 5.043, 13.13], [9.646, 1.695, 18.07], [1.072, 4.406, 15.712], [2.752, 5.878, 13.177], [7.962, 0.338, 15.845], [8.107, 9.589, 13.885], [6.702, 2.009, 17.637], [4.132, 3.996, 16.513], [5.286, 7.45, 14.424], [4.74, 2.852, 18.424], [8.232, 6.033, 15.84], [4.108, 0.628, 12.276], [9.769, 4.143, 19.302], [5.272, 3.45, 14.594], [1.6, 1.25, 12.193]]}, "notes_on_the_results": {"known_limit": "Where our DFT code holds a lanthanide's 4f shell in the core, it uses pslibrary's PAW files with an added f projector. That projector was set by agreement with VASP, so a repeat in VASP isn't wholly independent. "}, "run_times": ["melt and quench of 2 cells with the learned potential PET-MAD, 64 runs (164 atoms): 2,030 to 4,439 s each on 4 vCPUs (AMD EPYC, Intel Xeon).", "r²SCAN relaxation in our DFT code, 128 runs (164 atoms): 111 to 1,265 s each on 16 vCPUs (AMD EPYC, Intel Xeon).", "HSE06 single point in our DFT code, 4 runs (164 atoms): 467 to 897 s each on 16 vCPUs (AMD EPYC, Intel Xeon)."]}